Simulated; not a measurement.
{"formula": "LaMnInSe3", "space_group": "Pnma", "property": "magnetic ordering temperature, exchange couplings and magnons", "method": {"name": "r²SCAN linear response, with a classical Monte Carlo", "program": "The DFT code and UppASD 6.0.2", "known_error": "On insulators it came within a fifth of the measured ordering temperature for 10 of 16 in our first test, but within a quarter for only 3 of 11 in a second, where it gave 0.5 to 5 times the measured one."}, "notes": ["These values belong to the calculated collinear order, which may well not be the real one, and another order would have others.", "The spins are turned slightly, with all the electrons free to relax, and the energy is mapped on E = −Σ J e·e over pairs of unit vectors, so a positive J favours parallel spins.", "The response is on a k-mesh of 16 points, with 492 empty bands and a smearing of 0.05 eV.", "The model leaves out anisotropy, which can hold a collinear order against a small gain.", "The Curie–Weiss temperature is much rougher than an ordering temperature, and can have the wrong sign where couplings compete.", "A coupling's neighbours are the number of such pairs that an atom of its first site has, on average.", "With the same couplings, quantum spins S would have mean-field and Curie–Weiss temperatures (S + 1)/S times as large as these classical ones.", "For Cr, Mn, Fe and Ni, r²SCAN's couplings are about 1.1 to 1.7 times too strong (judging by Alaei et al., arXiv:2504.15764). Classical spins order too low, which partly hides that in the temperature.", "The remaining notes are on the crystal's structure and ground state.", "Without a U, the gap in r²SCAN+rVV10 of a compound with moments on an open d shell can be several times too narrow.", "r²SCAN+rVV10 can choose the wrong magnetic order, or give one to a crystal that really has none."], "caution": "Some of these results are doubtful; see the notes after them.", "structure": {"cell": {"a": 12.049, "b": 4.372, "c": 12.229}, "sites": [["La", "4c", 0.011, 0.25, 0.177], ["Mn", "4c", 0.2585, 0.25, 0.8082], ["In", "4c", 0.1669, 0.25, 0.5119], ["Se", "4c", 0.1077, 0.25, 0.9458], ["Se", "4c", 0.2721, 0.25, 0.2046], ["Se", "4c", 0.4618, 0.25, 0.848]], "relaxed_in": "r²SCAN+rVV10", "starting_structure": "a calculated one from the Open Quantum Materials Database"}, "values": {"neel_temperature_K": null, "mean_field_temperature_K": null, "curie_weiss_temperature_K": -295, "model_keeps_the_order": false, "magnon_bandwidth_meV": null, "mean_spins_with_what_they_induce_μB": {"Mn": 4.89}, "chief_couplings": [{"pair": "Mn–Mn", "distance_Å": 4.37, "neighbours": 2, "spins": "opposed", "J_meV": -25.7}, {"pair": "Mn–Mn", "distance_Å": 6.19, "neighbours": 2, "spins": "parallel", "J_meV": -1.3}, {"pair": "Mn–Mn", "distance_Å": 7.58, "neighbours": 4, "spins": "opposed", "J_meV": -0.8}, {"pair": "Mn–Mn", "distance_Å": 7.79, "neighbours": 2, "spins": "half opposed", "J_meV": -5.3}, {"pair": "Mn–Mn", "distance_Å": 8.1, "neighbours": 2, "spins": "half opposed", "J_meV": -1.2}, {"pair": "Mn–Mn", "distance_Å": 8.97, "neighbours": 4, "spins": "half opposed", "J_meV": -1.3}]}, "ground_state": {"method": "r²SCAN+rVV10", "program": "dft", "energy_above_hull_meV_per_atom": 62, "magnetic_order": "antiferromagnetic"}, "notes_on_the_results": {"notes": ["In this calculation it is an insulator.", "All of one atom's couplings add up to: Mn +51.7 meV. In such a sum each counts as positive where it favours this order. The model fades them out between 7 and 14 Å, and each sum is of the faded ones, though the chief couplings are given whole. In the model, parallel spins lie 64 meV per spin above this order, with the structure held.", "Cooled in UppASD, the model ends in a spiral or canted state, 0.09 meV per spin below this order. That gain is 0.3% of the cooled state's energy. In that state the Mn–Mn pairs at 7.58 Å that are opposed in this order have a mean cosine of +0.97, and the Mn–Mn pairs at 7.79 Å that are parallel in this order have a mean cosine of −0.12.", "In a classical Monte Carlo (UppASD) the cooled state orders at 17 K, against 200 K in mean field. Since that state isn't the collinear order that was calculated, neither of its temperatures is given as a value. Couplings from small turns may not hold so far from the calculated order, so they suggest only that turning some spins would lower it. In two directions or three the order has next to no stiffness against a slow twist, since its couplings are weak there, or cancel. The Monte Carlo's figure then rests on what little holds the order together, and on the shape of the sample that was simulated, so it isn't given as a value. Whether and where the real crystal orders would also depend on quantum fluctuations and on the anisotropy, which is left out."]}, "run_times": {"this_property": ["r²SCAN single point (48 atoms, 16 k-points, spin-polarised, light settings): 26 s on 16 vCPUs (AMD EPYC).", "r²SCAN single point with exchange couplings (48 atoms, 16 k-points, spin-polarised): 19 min on 32 vCPUs (Intel Xeon).", "UppASD, classical Heisenberg Monte Carlo temperature scan with the model's ground state and spin waves (8 spins and 296 couplings per cell, supercells of some thousands of spins): 1.7 min on 16 vCPUs (Intel Xeon).", "Together these used 10 vCPU-hours."]}}